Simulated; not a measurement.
{"formula": "BaAlF6", "space_group": "Fm-3m", "property": "magnetic ground state among collinear orders", "method": {"name": "r²SCAN", "program": "dft", "known_error": "On insulators without a U in our tests, it told rightly whether a magnet has a net moment or is an antiferromagnet in 124 of 135, missed measured ordered moments by 0.4 μB on average, and gave an order to 9 of 22 that really have none. Its competing phases and elements may have used any of our builds. Put on one zero, their energies agreed within 0.13 meV per atom in nine of ten, but about one magnetic run in fifty ended in another state."}, "notes": ["The moments are spins alone, and a site's is that within a sphere whose radius is about 0.4 of its atom's shortest bond.", "By the formula's charges, its anions' p bands have holes, which r²SCAN tends to spread too far. A real crystal would probably trap those, on single anions or between two, and so have a wider gap."], "caution": "Some of these results are doubtful; see the notes after them.", "values": {"magnetic_order": "antiferromagnetic", "kind_of_order_is_decided_in_this_method": false, "net_moment_μB_per_formula_unit": 0.0, "site_moments_μB": {"F": [0.16, -0.16]}, "list_of_orders": [{"order": "the ground state's order (spins opposed in half of the F–F pairs at 3.67 Å)", "energy_meV_per_magnetic_atom": -1.5}, {"order": "parallel spins", "energy_meV_per_magnetic_atom": 0}, {"order": "spins opposed in 2/3 of the F–F pairs at 3.67 Å (0.2 μB on only 2/3 of the F)", "energy_meV_per_magnetic_atom": 3.3}, {"order": "no moments", "energy_meV_per_magnetic_atom": 18.8}]}, "structure": {"cell": {"a": 8.781}, "sites": [["Ba", "4a", 0, 0, 0], ["Al", "4b", 0.5, 0.5, 0.5], ["F", "24e", 0.2957, 0, 0]], "relaxed_in": "r²SCAN", "starting_structure": "a calculated one from the Alexandria database"}, "ground_state": {"method": "r²SCAN", "program": "dft", "energy_above_hull_meV_per_atom": 193}, "notes_on_the_results": {"notes": ["By their coarse meshes of k-points, the list's energies can be several meV off.", "Another structure of this formula, one from Alexandria in space group R-3m, lies 111 meV per atom below the crystal.", "The magnetic order is undecided, since the lowest states are too close to rank with confidence. One of them has a net moment of 1.0 μB per formula unit, and the values are for another. Spins are parallel out to 3.59 Å, and opposed in half of the F–F pairs at 3.67 Å and in half at 4.46 Å. The spins form (111) layers 2.1 to 3.0 Å apart, two up and two down.", "This is the lowest state found from 12 collinear starts. The list's distances and energies, per F, are from rougher runs with fewer k-points, on the structure relaxed from parallel spins. With the full k-points, and relaxed only where that promised a gain, this state lies 1.6 meV per F below parallel spins. Relaxing this order promised next to no gain, so its structure is the one to which the parallel start relaxed."]}}